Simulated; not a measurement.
{"material": "A free film of tetragonal (P4₂/nmc) HfO2 with (112) faces, 8 layers of cations thick, at its crystal's own lattice, with 1 × (O added as a peroxide) on each face of the cell", "series": ["A free film of tetragonal (P4₂/nmc) HfO2 with (112) faces, 8 layers of cations thick, at its crystal's own lattice, with both faces ended alike. What changes is the ending.", "A free film of HfO2 with faces that come from the fluorite cube's {110}, 8 layers of cations thick, at its crystal's own lattice, with 1 × (O added as a peroxide) on each face of the cell. What changes is the phase and its face.", "A free film of a compound in the phase tetragonal (P4₂/nmc) with (112) faces, 8 layers of cations thick, at its crystal's own lattice, with 1 × (O added as a peroxide) on each face of the cell. What changes is the compound.", "A free film of tetragonal (P4₂/nmc) HfO2 with (112) faces, 8 layers of cations thick, at its crystal's own lattice, with n × (O added as a peroxide) on each face of the cell. What changes is the number n."], "method": "Plane-wave PAW DFT in VASP 6.6.1, with static nuclei and a 600 eV cutoff, on a neutral periodic film of Hf16O34 with 14 Å of vacuum and a dipole correction. It was cut from the crystal's r²SCAN+rVV10 structure (indexed on a cell of 3.565, 3.565 and 5.157 Å at 90.0°, 90.0° and 90.0°), with a face of 5.042 × 7.212 Å at 90.0°. Energies are on a 2×1 k-mesh that is shifted off Γ. Levels are on a 2×2 one with Γ, which can miss a band's edge, and so are HSE06's energies, as differences from r²SCAN+rVV10's. One-shot HSE06 is HSE06's energy and levels on r²SCAN+rVV10's orbitals, without self-consistency. There is no vibrational energy, substrate or electrode. The learned potential PET-MAD, with an electrostatic term of ours, relaxed 382 arrangements of a face on 1 cut of the crystal, with the inside held, and then 42 whole films. It also relaxed 3 starts made from the forms that like films take at another thickness or strain, in a smaller cell or in a like compound, or with one of its own faces on both sides. This film comes from such a start. With steps from PET-MAD, r²SCAN+rVV10 relaxed 6 structures, and this is the lowest that keeps the phase. The others ended +0.01, +0.07, -0.07, +0.20 and +0.21 eV from it. No larger cell was searched, and no other phase unless this film or a like one fell into it. Every atom was free, with no symmetry. The other functionals' values are single points on that structure and on its crystal's. By our own marks, a film keeps its phase if at most a twentieth of its middle layers' bonds break, as few are new, and as vectors they lie within 0.3 Å of the crystal's on average, and keep 40% of the differences between their lengths. A bond that moves by over 1.2 Å counts as broken.", "known_errors": ["We have no measured energy for this sort of ending.", "The crystals' ionisation energies in HSE06, one-shot or self-consistent, against 9 from photoemission on oxides and GaN: 7% off on average (our mark is 10%), and 3 are too large in size; the changes between them are 71% off (mark 50%), and 24 of 27 go the right way. This missed our marks.", "A search with twice the effort, from another seed, found a lower form, by over 0.02 J/m², in 3 of 34 films with an ending or moved ions that keep their phase. The largest gain was 0.09 J/m², or 8% of their mean surface energy.", "The records give the forms so found, but a film with no such start may have missed as much.", "In PBEsol, Quantum ESPRESSO's energies for each area differ from VASP's by 1.1% on average, in 82 of our bare films.", "On average over the 348 of our bare HfO2 films that had both, one-shot HSE06 differs from self-consistent HSE06 by 0.3% in the energy for each area, +0.05 eV (+0.6%) in the ionisation energy and +0.13 eV (+2.5%) in the gap.", "Another code, our DFT code, with its own PAW files, puts the polar, antipolar and tetragonal crystals' r²SCAN+rVV10 energies over the monoclinic's within 2.1 meV per cation of VASP's, and within 3.5%."], "doubts": ["Some of these results are doubtful; see the notes after them."], "thickness_at_the_crystal's_density_nm": 1.44, "r²SCAN+rVV10_phase": "Of the 96 bonds that its middle has as cut, it has broken 2, and it has made 0 new. As vectors they lie 0.23 Å from the crystal's, and have 90% of the differences between their lengths. The coordination there is 6.9. So it keeps its phase. It is only metastable, as another film that was found lies 0.07 eV a cell (4 meV per cation) lower in r²SCAN+rVV10, at the same lattice. Of the 96 bonds that that one's middle has as cut, it has broken 6, and it has made 0 new. As vectors they lie 0.31 Å from the crystal's, and have 98% of the differences between their lengths. The coordination there is 6.6. So it narrowly fails our marks, and is counted as having left its phase, though it may only be a distorted form of that. Of the compound's crystals that we calculated, each turned and strained to fit, the nearest to its middle is tetragonal (P4₂/nmc), with the atoms a root-mean-square 0.28 Å off, and the next is cubic P-43m (the rhombohedral R3m phase before any strain), at 0.31 Å. That is no close fit.", "energies": {"about": "The film's energy over that of its crystal and the gases, for the area of its two faces, so it's their mean. The cell takes up 1 O2, as free molecules at 0 K.", "surface_energy_J_per_m2": {"r²SCAN+rVV10": 1.765, "r²SCAN": 1.549, "PBEsol": 1.398, "LDA": 1.525, "one-shot HSE06": 1.477, "HSE06": 1.474, "spread_as_percent_of_the_main_value": 21}, "the_compound's_usual_phase": "monoclinic (P2₁/c)", "the_film's_energy_over_that_phase's_crystal_and_the_gases_meV_per_cation": {"r²SCAN+rVV10": 628.5, "r²SCAN": 586.9, "PBEsol": 531.4, "LDA": 547.2, "one-shot HSE06": 574.5, "HSE06": 572.8}, "its_own_crystal's_part_of_that_meV_per_cation": {"r²SCAN+rVV10": 127.8, "r²SCAN": 147.5, "PBEsol": 134.8, "LDA": 114.6, "one-shot HSE06": 155.5, "HSE06": 154.7}, "coverage": "2.75 × (O added as a peroxide) per nm²", "energy_of_the_change_from_the_bare_film_eV": {"for": "each (O added as a peroxide)", "r²SCAN+rVV10": -0.732, "r²SCAN": -0.648, "PBEsol": -0.694, "LDA": -0.88, "one-shot HSE06": -0.491, "HSE06": -0.485, "methods_agree_on_the_sign": "yes"}}, "r²SCAN+rVV10_stress": {"about": "The film's stress beyond its crystal's, as the mean of its two faces. It's positive where a face would shrink, and x is along the cell's first axis.", "surface_stress_N_per_m": {"xx": -1.01, "yy": 6.89, "xy": -0.03}}, "levels_eV": {"the_top's_vacuum_over_the_bottom's": {"r²SCAN+rVV10": 0.0, "r²SCAN": 0.0, "PBEsol": 0.0, "LDA": 0.0, "HSE06": 0.0}, "about_the_edges": "Against the vacuum beside each face. The film's own edges are its last filled and first empty levels, wherever in the film they lie. The crystal's edges are those of the bulk, placed by the mean potential at the middle layers' cations, so they leave out surface states and confinement.", "the_film's_own_edges": {"r²SCAN+rVV10": {"top": {"ionisation_energy": 6.86, "electron_affinity": 2.74}, "bottom": {"ionisation_energy": 6.86, "electron_affinity": 2.74}, "gap": 4.12}, "one-shot HSE06": {"top": {"ionisation_energy": 7.72, "electron_affinity": 2.1}, "bottom": {"ionisation_energy": 7.72, "electron_affinity": 2.11}, "gap": 5.61}, "HSE06": {"top": {"ionisation_energy": 7.67, "electron_affinity": 2.18}, "bottom": {"ionisation_energy": 7.67, "electron_affinity": 2.18}, "gap": 5.49}}, "the_crystal's_edges": {"r²SCAN+rVV10": {"top": {"ionisation_energy": 7.6, "electron_affinity": 2.42}, "bottom": {"ionisation_energy": 7.6, "electron_affinity": 2.43}, "gap": 5.17}, "one-shot HSE06": {"top": {"ionisation_energy": 8.31, "electron_affinity": 1.96}, "bottom": {"ionisation_energy": 8.31, "electron_affinity": 1.96}, "gap": 6.35}, "HSE06": {"top": {"ionisation_energy": 8.31, "electron_affinity": 2.07}, "bottom": {"ionisation_energy": 8.32, "electron_affinity": 2.07}, "gap": 6.25}}, "change_in_the_crystal's_ionisation_energy_from_the_bare_film_as_the_faces'_mean": {"r²SCAN+rVV10": 1.34, "one-shot HSE06": 1.34, "HSE06": 1.41, "methods_agree_on_the_sign": "yes"}, "a_triplet's_energy_over_this_state_in_r²SCAN+rVV10": "about 3.9. "}, "r²SCAN+rVV10_structure": {"about": "Coordinations are Hoppe's effective ones, with their weighted bond lengths. An anion's charge is Bader's, with its hydrogens'. A face's anions are those down to 1.2 Å under its outer layer of cations.", "space_group_within_0.05_A": "P2_1", "its_cut_leaves_two_like_faces": true, "the_crystal": {"coordination": 6.8, "bond_A": 2.143, "bader_charge_e": 2.67, "anions": ["8 O on 4 cations at 2.21 Å, -1.34 e"]}, "layers_of_cations_from_the_top": {"coordination": [5.8, 6.7, 7.3, 6.4, 6.4, 7.3, 6.7, 5.8], "bond_A": [2.101, 2.137, 2.169, 2.128, 2.128, 2.169, 2.137, 2.101], "bader_charge_e": [2.61, 2.64, 2.69, 2.66, 2.67, 2.69, 2.64, 2.61]}, "spacings_between_them_A": [1.543, 1.915, 1.838, 1.744, 1.838, 1.915, 1.544], "their_changes_from_the_crystal's_percent": [-14.4, 6.2, 2.0, -3.3, 2.0, 6.2, -14.3], "each_face's_anions_and_any_foreign_ones_inside": {"top": ["1 O on 2 cations at 2.02 Å, -1.25 e", "2 O on 3 cations at 2.09 Å, -1.30 e", "2 O of a peroxide on 2 cations at 2.20 Å, -0.69 e"], "bottom": ["1 O on 2 cations at 2.02 Å, -1.25 e", "2 O on 3 cations at 2.09 Å, -1.30 e", "2 O of a peroxide on 2 cations at 2.20 Å, -0.68 e"]}, "cell_A": [[5.042, 0.0, 0.0], [0.0, 7.212, 0.0], [0.0, 0.0, 27.9]], "fractional_positions": {"O": "0.1410 0.5821 0.7494; 0.6365 0.9778 0.7460; 0.6372 0.1819 0.7451; 0.1264 0.0762 0.7207; 0.6976 0.5747 0.7167; 0.2413 0.3650 0.6682; 0.2299 0.7881 0.6640; 0.7306 0.8634 0.6585; 0.7432 0.2926 0.6564; 0.2913 0.0879 0.6092; 0.7988 0.5851 0.6033; 0.2853 0.5500 0.5899; 0.8199 0.0633 0.5814; 0.2734 0.8439 0.5394; 0.7665 0.3478 0.5368; 0.2599 0.2894 0.5286; 0.7706 0.7920 0.5271; 0.2702 0.5888 0.4730; 0.7596 0.0918 0.4715; 0.2662 0.0334 0.4633; 0.7729 0.5370 0.4607; 0.3192 0.3177 0.4187; 0.7845 0.8312 0.4103; 0.2978 0.7959 0.3970; 0.7905 0.2931 0.3908; 0.2428 0.0883 0.3437; 0.2299 0.5178 0.3416; 0.7292 0.5932 0.3361; 0.7408 0.0160 0.3319; 0.1970 0.8064 0.2834; 0.6260 0.3050 0.2794; 0.1368 0.1993 0.2550; 0.1360 0.4033 0.2540; 0.6403 0.7990 0.2506", "Hf": "0.9685 0.3534 0.7215; 0.9625 0.8059 0.7208; 0.4616 0.0815 0.6774; 0.5136 0.5781 0.6543; 0.0192 0.8307 0.5974; 0.0178 0.3143 0.5970; 0.5217 0.0708 0.5323; 0.5219 0.5681 0.5303; 0.0220 0.8130 0.4697; 0.0215 0.3102 0.4679; 0.5173 0.0669 0.4032; 0.5187 0.5502 0.4027; 0.0131 0.8029 0.3459; 0.9612 0.2995 0.3227; 0.4619 0.5752 0.2793; 0.4681 0.0276 0.2786"}}, "notes_on_the_results": {"doubts": ["The bare film that its change counts from is only metastable, 0.30 J/m² over one that has left the phase, in r²SCAN+rVV10.", "No barrier towards the lower film was calculated, so this one may only rest on a shoulder on the way there."]}, "run_times": ["a crystal's r²SCAN+rVV10 relaxation in VASP, with steps from PET-MAD, 6 runs (12 atoms): 264 to 519 s each on 8 vCPUs (AMD EPYC).", "a search of the faces with the learned potential PET-MAD, 5 runs (48 to 50 atoms): 199 to 522 s each on 16 vCPUs (AMD EPYC, Intel Xeon).", "a film's r²SCAN+rVV10 relaxation in VASP, with steps from PET-MAD, 17 runs (48 to 50 atoms): 359 to 2,192 s each on 16 vCPUs (AMD EPYC, Intel Xeon).", "relaxations with the learned potential PET-MAD, 6 runs (48 to 50 atoms): 35 to 169 s each on 8 vCPUs (AMD EPYC, Intel Xeon).", "a film's single points in VASP, in r²SCAN+rVV10, r²SCAN, PBEsol and the LDA, with Bader's charges by critic2, 2 runs (48 to 50 atoms): 530 to 557 s each on 16 vCPUs (AMD EPYC).", "a film's r²SCAN+rVV10 single point in VASP, as a triplet (50 atoms): 1,008 s on 16 vCPUs (AMD EPYC).", "a film's one-shot HSE06 single point in VASP, after one in r²SCAN+rVV10, 2 runs (48 to 50 atoms): 547 to 748 s each on 16 vCPUs (AMD EPYC, Intel Xeon).", "a film's HSE06 single point in VASP, after one in r²SCAN+rVV10, 2 runs (48 to 50 atoms): 3,600 to 4,043 s each on 32 vCPUs (AMD EPYC, Intel Xeon).", "a crystal's single points in VASP, in r²SCAN+rVV10, r²SCAN, PBEsol and the LDA, with Bader's charges by critic2, 2 runs (12 atoms): 172 to 288 s each on 8 vCPUs (AMD EPYC, Intel Xeon).", "a crystal's one-shot HSE06 single point in VASP, after one in r²SCAN+rVV10, 3 runs (12 atoms): 135 to 157 s each on 8 vCPUs (AMD EPYC).", "a crystal's HSE06 single point in VASP, after one in r²SCAN+rVV10, 3 runs (12 atoms): 583 to 984 s each on 32 vCPUs (AMD EPYC).", "a crystal's r²SCAN+rVV10 relaxation in VASP, with steps from PET-MAD, 3 runs (12 to 24 atoms): 415 to 482 s each on 16 vCPUs (AMD EPYC).", "a crystal's single points in VASP, in r²SCAN+rVV10, r²SCAN, PBEsol and the LDA, with Bader's charges by critic2 (12 atoms): 176 s on 16 vCPUs (AMD EPYC).", "a molecule's r²SCAN+rVV10 relaxation in VASP, with steps from PET-MAD, and its single points in the other functionals (2 atoms): 832 s on 16 vCPUs (AMD EPYC)."]}